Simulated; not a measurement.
{"formula": "Eu2GdOsO6", "space_group": "R-3", "property": "magnetic ground state among collinear orders", "method": {"name": "r²SCAN", "program": "dft", "known_error": "On compounds whose moments are Eu's in our tests, it told rightly whether a magnet has a net moment or is an antiferromagnet in 40 of 65, gave a net moment to 25 of the 51 antiferromagnets, and gave moments to all 6 that have no magnetic order. Its competing phases and elements may have used any of our builds. Put on one zero, their energies agreed within 0.13 meV per atom in nine of ten, but about one magnetic run in fifty ended in another state."}, "notes": ["The moments are spins alone, and a site's is that within a sphere whose radius is about 0.4 of its atom's shortest bond. That holds only a third to three quarters of a 4d or 5d ion's spin.", "The values with spin–orbit coupling rest on a further run, with no atom moved and the spins started along c. All the others leave it out.", "r²SCAN can make the volume of a compound of divalent Eu 5% too small.", "r²SCAN puts europium's filled 4f states too high, so the real gap may be much wider than r²SCAN's.", "The magnetic orders were compared without spin–orbit coupling, which is strong on Os, and can change which is lowest."], "caution": "Some of these results are doubtful; see the notes after them.", "structure": {"cell": {"a": 5.931, "c": 13.604}, "sites": [["Eu", "6c", 0, 0, 0.2684], ["Gd", "3a", 0, 0, 0], ["Os", "3b", 0, 0, 0.5], ["O", "18f", 0.0309, 0.4209, 0.2491]], "relaxed_in": "r²SCAN", "starting_structure": "a calculated one from the Open Quantum Materials Database"}, "values": {"magnetic_order": "ferrimagnetic", "kind_of_order_is_decided_in_this_method": true, "net_moment_μB_per_formula_unit": 18.0, "magnetisation_T": 1.52, "site_moments_μB": {"Eu": 6.48, "Gd": 6.82, "Os": -1.16, "O": -0.11}, "with_spin_orbit": {"sizes_of_spin_moments_μB": {"Eu": 6.45, "Gd": 6.8, "Os": 1.1}, "net_spin_moment_μB_per_formula_unit": 18.01}, "without_it_on_the_same_k_points": {"sizes_of_spin_moments_μB": {"Eu": 6.48, "Gd": 6.82, "Os": 1.16}, "net_spin_moment_μB_per_formula_unit": 18.0}, "list_of_orders": [{"order": "the ground state's order (spins opposed in none of the Os–Os pairs at 5.68 Å, none of the Eu–Gd pairs at 3.54 Å and all of the Eu–Os pairs at 3.15 Å)", "energy_meV_per_magnetic_atom": -47}, {"order": "Eu opposed to Gd and Os (spins opposed in none of the Os–Os pairs at 5.68 Å, all of the Eu–Gd pairs at 3.54 Å and all of the Eu–Os pairs at 3.15 Å)", "energy_meV_per_magnetic_atom": -37}, {"order": "spins opposed in 2/3 of the Os–Os pairs at 5.68 Å, 2/3 of the Eu–Gd pairs at 3.54 Å and all of the Eu–Os pairs at 3.15 Å", "energy_meV_per_magnetic_atom": -37}, {"order": "spins opposed in all of the Os–Os pairs at 5.68 Å, half of the Eu–Gd pairs at 3.54 Å and all of the Eu–Os pairs at 3.15 Å", "energy_meV_per_magnetic_atom": -37}, {"order": "Eu and Os opposed to Gd (spins opposed in none of the Os–Os pairs at 5.68 Å, all of the Eu–Gd pairs at 3.54 Å and none of the Eu–Os pairs at 3.15 Å) (0.9 μB on Os)", "energy_meV_per_magnetic_atom": -7.0}, {"order": "parallel spins (0.9 μB on Os)", "energy_meV_per_magnetic_atom": 0}]}, "ground_state": {"method": "r²SCAN", "program": "dft", "energy_above_hull_meV_per_atom": 79}, "notes_on_the_results": {"notes": ["By their coarse meshes of k-points, the list's energies can be several meV off.", "The crystal's relaxation began in space group P-1 with 10 atoms in the primitive cell, and ended within 0.03 Å of the higher symmetry of space group R-3.", "Spins are opposed in all of the Eu–Os pairs at 3.15 Å and in none of the Eu–Gd pairs at 3.54 Å.", "This is the lowest state found from 21 collinear starts. The list's distances and energies, per Eu or Gd or Os atom, are from rougher runs with fewer k-points, on one structure close to the final one. With the two compared states relaxed and with the full k-points, this state lies 43 meV per Eu or Gd or Os atom below parallel spins. The list leaves out further states, from +0.5 up.", "The Os ions lie on a symmetry axis and, by a rough count from the net moment, may have their d level partly filled, and no run started from a Jahn–Teller distortion that alternates from ion to ion. So r²SCAN could have missed a gap that needs such a distortion, or an order of the orbitals or charges."]}}